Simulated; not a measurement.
{"formula": "Ag2FeAlO4", "space_group": "P-3m1", "property": "relaxed structure and formation energy", "method": {"name": "r²SCAN+U (U = 2.5 eV on Fe)", "program": "dft", "known_error": "On oxides and halides with a U in our tests, it missed measured formation enthalpies by 0.03 eV per atom and volumes by 1% on average. Its competing phases and elements may have used any of our builds. Put on one zero, their energies agreed within 0.13 meV per atom in nine of ten, but about one magnetic run in fifty ended in another state."}, "notes": ["A learned potential took the relaxation's first steps, and DFT finished it. No distortion of lower symmetry was looked for, except any that an order of spins or orbitals brings, so the crystal may be unstable against one.", "The hull is built from a list of measured and predicted phases of these elements, in the same method. Most of those were relaxed by a learned potential and then loosely by DFT, which in a few left the potential's cell as it was.", "The energies of the metals with a U, and of O₂, F₂ and Cl₂, each have a shift that is fitted to measured formation enthalpies.", "A label such as O1 counts that element's sites, in the structure's order.", "The formation energy is relative to fcc Ag, Fe's fitted energy, fcc Al and O₂'s fitted energy.", "Our list of phases has no other structure of this formula, so none was compared.", "Its gap is called direct or indirect in the zone of the magnetic cell, which is 4 times as large as the crystal's primitive cell and folds its bands.", "In our tests on oxides, the gap in r²SCAN with a U missed measured ones by 0.5 eV on average, and was about as often too wide as too narrow.", "r²SCAN+U can choose the wrong magnetic order, or give one to a crystal that really has none."], "values": {"formation_energy_eV_per_atom": -1.694, "energy_above_hull_meV_per_atom": 18, "band_gap_eV": 1.6, "gap_is_direct": false, "least_direct_gap_eV": 1.72, "density_g_per_cm3": 6.42, "volume_Å3_per_atom": 11.71, "magnetic_order": "antiferromagnetic", "kind_of_order_is_decided_in_this_method": true, "net_moment_μB_per_formula_unit": 0.0, "dimensions_of_bonding": 3, "is_polar": false, "nearest_neighbours_Å": {"Al–O": 1.95, "Fe–O": 2.01, "Ag–O": 2.09}, "neighbours": {"Ag": "2 O at 2.09 and 2.11 Å (180° apart) and 6 Ag at 2.95 Å", "Fe": "6 O at 2.01 Å [FeO₆ octahedron, angles 85 to 95°]", "Al": "6 O at 1.95 Å [AlO₆ octahedron, angles 81 to 99°]", "O1": "3 Fe at 2.01 Å and 1 Ag at 2.09 Å", "O2": "3 Al at 1.95 Å and 1 Ag at 2.11 Å"}, "shortest_distances_of_other_pairs_Å": {"Fe–Fe": 2.95, "Al–Al": 2.95, "Ag–Al": 3.49, "Ag–Fe": 3.58}, "lowest_mixture_of_other_formulas": [{"formula": "AgAlO2", "space_group": "P6_3/mmc", "share_of_atoms": 0.5, "formation_energy_eV_per_atom": -2.256, "structure_is_from": "the Materials Project"}, {"formula": "AgFeO2", "space_group": "R-3m", "share_of_atoms": 0.5, "formation_energy_eV_per_atom": -1.168, "structure_is_from": "the Materials Project"}], "energy_above_that_mixture_meV_per_atom": 18}, "structure": {"cell": {"a": 2.955, "c": 12.394}, "sites": [["Ag", "2d", "1/3", "2/3", 0.2543], ["Fe", "1a", 0, 0, 0], ["Al", "1b", 0, 0, 0.5], ["O", "2d", "1/3", "2/3", 0.0857], ["O", "2d", "1/3", "2/3", 0.4245]], "relaxed_in": "r²SCAN+U (U = 2.5 eV on Fe)", "before_relaxation": {"source": "a calculated one from the Open Quantum Materials Database", "space_group": "P-3m1", "cell": {"a": 2.959, "c": 12.456}, "sites": [["Ag", "2d", "1/3", "2/3", 0.254], ["Fe", "1a", 0, 0, 0], ["Al", "1b", 0, 0, 0.5], ["O", "2d", "1/3", "2/3", 0.0853], ["O", "2d", "1/3", "2/3", 0.4244]]}}, "notes_on_the_results": {"notes": ["Through its 6 O, Fe shares edges with 6 Fe. Through its 6 O, Al shares edges with 6 Al. That count leaves out Ag.", "The relaxed crystal is itself among the listed phases, one from OQMD.", "Occupations of the d shells' natural orbitals, out of 1 for each spin, with U = 2.5 eV on Fe: Fe, majority 1.00 × 3, 0.99 × 2 and minority 0.28, 0.27, 0.09 × 2, 0.07."]}, "run_times": {"relaxation_and_ground_state": ["The learned potential PET-OMat, first guess at the structure, which DFT may not use (8 atoms): 8 s on 4 vCPUs (Intel Xeon).", "r²SCAN+U single point, 9 runs (spin-polarised): from 8 s (8 atoms, 128 k-points, light settings) to 18 s (8 atoms, 768 k-points) on 4 vCPUs (AMD EPYC), summing to 1.8 min.", "r²SCAN+U single point, 6 runs (spin-polarised): from 11 s (16 atoms, 384 k-points) to 42 s (32 atoms, 192 k-points) on 16 vCPUs, summing to 1.9 min.", "r²SCAN+U relaxation (8 atoms, 128 k-points, spin-polarised, 6 steps): 17 s on 4 vCPUs (AMD EPYC).", "r²SCAN+U relaxation (32 atoms, 24 k-points, spin-polarised, 5 steps): 17 s on 16 vCPUs (AMD EPYC).", "r²SCAN+U single point, 2 runs (8 atoms, 128 k-points): 4 s (light settings) and 71 s (spin-polarised) on 4 vCPUs (AMD EPYC).", "r²SCAN+U single point with band energies, 3 runs (32 atoms, 192 k-points, spin-polarised): from 44 s (bands at 17 k-points) to 50 s (bands at 69 k-points) on 16 vCPUs (AMD EPYC), summing to 2.4 min.", "Together these used 87 vCPU-minutes."]}}